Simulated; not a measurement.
{"material": "amorphous Ge₄₆In₆Se₄₈", "nominal_atomic_percent": {"Ge": 46.0, "In": 6.0, "Se": 48.0}, "how_its_cells_were_made": "A learned potential (a NEP) cooled 6 melts of about 100 atoms (starting temperature 1200 K) at 0.7 K/ps, under 0.3 GPa, and another, PET-MAD, annealed them. VASP, in r²SCAN+rVV10 without spin, then relaxed each glass's atoms and volume at 0 K. The melts were cooled under a load, which was chosen to bring six trial glasses near their measured densities. So fast a quench leaves more disorder than a real glass has, and the composition may really crystallise or unmix.", "cell": "Number 4 of 6. One cell's values scatter about the glass's.", "atoms_in_the_cell": {"Ge": 46, "In": 6, "Se": 48}, "structure": {"method": "A learned potential's quench, last relaxed in r²SCAN+rVV10 by our DFT code.", "cubic_cell_side_angstrom": 13.967, "positions_angstrom": {"Ge": [[9.64, 5.15, 8.91], [9.27, 7.31, 7.69], [12.82, 5.7, 4.82], [3.19, 9.79, 9.76], [2.24, 6.03, 7.9], [13.17, 9.89, 2.77], [7.5, 7.5, 4.27], [13.04, 0.64, 3.47], [6.42, 13.52, 10.59], [0.01, 4.5, 8.78], [0.28, 8.58, 12.4], [2.58, 8.05, 11.64], [9.8, 3.16, 0.4], [11.58, 3.76, 8.2], [9.4, 9.05, 4.47], [3.26, 6.09, 10.31], [5.98, 7.81, 2.32], [9.25, 8.29, 0.94], [2.33, 2.98, 3.96], [4.75, 0.74, 2.7], [13.69, 8.24, 0.88], [0.1, 0.03, 10.43], [10.67, 9.67, 2.45], [5.41, 10.43, 4.09], [8.71, 5.74, 1.15], [7.04, 7.16, 6.7], [12.21, 0.13, 13.28], [12.88, 7.35, 10.77], [10.42, 7.72, 11.08], [12.85, 4.98, 2.39], [11.61, 11.54, 5.7], [3.67, 7.62, 3.13], [6.35, 8.13, 12.9], [12.96, 1.93, 5.65], [6.35, 4.78, 6.82], [9.88, 11.97, 2.03], [5.87, 11.27, 11.73], [2.53, 13.14, 10.11], [0.43, 0.04, 6.83], [1.47, 7.04, 2.21], [7.45, 0.17, 0.29], [6.45, 13.8, 4.28], [8.6, 12.57, 4.09], [5.66, 8.12, 8.47], [2.62, 13.52, 3.68], [11.95, 13.3, 1.64]], "In": [[13.58, 10.52, 9.11], [9.76, 0.63, 10.94], [9.05, 1.41, 7.09], [3.49, 2.81, 9.65], [0.72, 3.32, 13.01], [6.19, 4.03, 4.22]], "Se": [[7.02, 9.58, 1.08], [0.95, 2.23, 9.24], [2.11, 11.45, 8.32], [11.27, 12.65, 11.65], [3.95, 8.68, 13.43], [3.45, 11.71, 11.83], [3.47, 8.31, 7.6], [8.36, 10.8, 5.72], [8.63, 1.41, 1.87], [4.12, 5.88, 4.66], [9.28, 8.98, 9.38], [11.83, 12.04, 8.06], [6.26, 6.05, 0.66], [4.96, 12.32, 5.47], [13.18, 5.03, 11.05], [5.66, 6.54, 10.25], [13.84, 12.61, 4.82], [11.35, 2.24, 12.52], [13.63, 11.72, 1.17], [12.11, 6.39, 0.59], [8.55, 5.38, 3.7], [5.19, 13.52, 0.64], [7.79, 3.64, 8.51], [5.23, 2.99, 2.08], [0.62, 0.26, 12.81], [8.2, 13.32, 9.02], [13.71, 7.94, 8.6], [6.73, 1.61, 5.79], [13.88, 10.81, 11.68], [8.66, 12.14, 13.92], [4.04, 4.13, 7.44], [3.56, 4.21, 11.81], [11.52, 3.02, 2.2], [5.53, 10.45, 9.27], [9.34, 5.6, 11.25], [10.24, 9.21, 12.91], [10.87, 3.31, 5.89], [3.15, 9.71, 4.19], [0.56, 7.4, 4.45], [1.15, 1.3, 2.38], [1.32, 4.7, 1.79], [10.3, 13.78, 5.25], [0.47, 3.84, 5.45], [4.52, 0.39, 9.19], [10.86, 7.91, 6.01], [11.11, 1.48, 8.81], [7.36, 1.36, 12.06], [2.56, 0.97, 5.77]]}}, "density": {"method": "The volume that VASP's r²SCAN+rVV10 gave after the learned potential's quench.", "known_error": "It was about 4% under the measured density in 32 chalcogenide glasses and films.", "g_per_cm3": 4.77}, "thermal_conductivity": {"method": "Calculated by the harmonic theory of Allen and Feldman, in r²SCAN+rVV10 without spin, by our plane-wave PAW DFT code. That relaxed the cell's atoms again at its volume, to 0.003 eV/Å, and found its force constants by perturbation theory, at 300 eV and Γ. They were interpolated to 4×4×4 wavevectors, with the long-ranged forces of the Born charges. A mode's diffusivity sums its couplings to the others by the heat flux, and we gave that sum's delta function a Gaussian's standard deviation of 0.42 meV, which is four spacings of the lower half of the modes. The modes have Bose–Einstein statistics, and the structure is frozen at every temperature. Anharmonicity, the long free paths of sound waves, any electrons' heat and a film's interfaces are left out.", "known_error": "It usually reads low, and it failed its check on changes. For about 35 chalcogenide glasses and films at room temperature, it gave a median of about 0.75 of the measured value, and 0.6 to 1.15 for eight in ten. Most bulk selenides read about 0.7, as did Ge₂Sb₂Te₅, the best-measured film, while one laboratory's films and two Te-rich glasses mostly read high. It followed the changes among bulk Ge–Ga–Se glasses, but among like tellurides it did worse than assuming none. Other temperatures are unchecked, and many such glasses soften or crystallise below 600 K.", "at_300_k_w_per_m_k": 0.199, "along_x_y_and_z_at_300_k_w_per_m_k": [0.205, 0.219, 0.173], "by_temperature_w_per_m_k": {"100 K": 0.173, "150 K": 0.188, "200 K": 0.194, "250 K": 0.197, "300 K": 0.199, "400 K": 0.201, "500 K": 0.202, "600 K": 0.202}}, "dielectric_response": {"method": "Perturbation theory in r²SCAN+rVV10 by our DFT code, on one shifted k-point, with the ions' part from the harmonic modes at Γ. One soft mode can dominate that part in a cell.", "known_error": "These weren't checked against measurements, and defect levels in a quenched cell's gap can inflate them. In 99 chalcogenide cells the electronic constant was a median 6% above that of a method in VASP, and the static one 9%. In this cell, the program warned that the k-points may be too few for this response.", "electronic_dielectric_constant": 10.6, "static_dielectric_constant": 18.6, "mean_born_charges_e": {"Ge": 1.73, "In": 2.99, "Se": -2.03}}, "run_times": ["r²SCAN+rVV10 relaxation, perturbation theory with a field and Allen–Feldman sums in our DFT code (100 atoms): 929 s on 16 vCPUs (AMD EPYC)."]}